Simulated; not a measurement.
{"formula": "CaFe4As3", "space_group": "Pnma", "property": "magnetocrystalline anisotropy and orbital moments", "method": {"name": "r²SCAN with spin–orbit coupling, in the projected form, by second variation, summed by tetrahedra, without the spins' canting", "program": "dft", "known_error": "On 20 ferromagnetic metals in our tests, given their measured structures and orders, it had the measured easy direction for 16 and the anisotropy constant within a factor of two for 10, but another order can reverse its sign. r²SCAN has no unique form for spins that can tilt. On 60 random magnets with small cells, in the DFT code but with smearing, older PAW data and coarser k-meshes, the spin–orbit part in its multicollinear form, which we trust less, differed from the projected form's by a median of 21%, and had the other sign for 6."}, "notes": ["In the calculated order, spins are parallel out to 2.90 Å, and opposed in all of the Fe1–Fe4 pairs at 3.03 Å and in none of the Fe2–Fe3 pairs at 3.30 Å. An element's sites are numbered as they come in the structure. The real crystal's pattern can be another.", "The anisotropy is for 0 K, and includes the dipolar energy. We haven't tested the orbital moments against measurements.", "The remaining notes are on the crystal's structure and ground state.", "r²SCAN puts the magnetic metals Cr, Fe and Co too low in energy beside many of their compounds, so one that has been made can seem unstable, most of all where that element is among its competing phases.", "In square sheets of Fe in tetrahedra, r²SCAN gives moments that are too large, and often a gap. Real crystals with such sheets are mostly metals, with smaller moments or, as in FeSe and LiFeAs, no magnetic order.", "r²SCAN can give a metal moments that are too large, or that the real one lacks, and can choose the wrong order."], "values": {"anisotropy_constant_MJ_per_m3": 0.03, "anisotropy_energy_meV_per_magnetic_atom": 0.0062, "easy_axis": "b", "hard_axis": "c", "direction_is_clear_of_the_k_point_error": false, "orbital_moments_μB": {"spins along b": {"Fe1": 0.068, "Fe2": 0.063, "Fe3": 0.061, "Fe4": 0.075, "As2": 0.003}, "spins along a": {"Fe1": 0.071, "Fe2": 0.065, "Fe3": 0.059, "Fe4": 0.072, "As2": 0.002}}}, "structure": {"cell": {"a": 11.844, "b": 3.875, "c": 11.566}, "sites": [["Ca", "4c", 0.1538, 0.25, 0.0766], ["Fe", "4c", 0.1949, 0.25, 0.7927], ["Fe", "4c", 0.1781, 0.25, 0.383], ["Fe", "4c", 0.4368, 0.25, 0.9741], ["Fe", "4c", 0.4739, 0.25, 0.1884], ["As", "4c", 0.1422, 0.25, 0.5921], ["As", "4c", 0.3981, 0.25, 0.7639], ["As", "4c", 0.39, 0.25, 0.3837]], "relaxed_in": "r²SCAN", "starting_structure": "a measured one from the Crystallography Open Database"}, "ground_state": {"method": "r²SCAN", "program": "dft", "energy_above_hull_meV_per_atom": 5, "magnetic_order": "antiferromagnetic"}, "notes_on_the_results": {"notes": ["Spin–orbit coupling is added to the collinear state by second variation. In r²SCAN the spin moments within atomic spheres are Fe1 ±2.82, Fe2 ±2.86, Fe3 ±2.84, Fe4 ±2.70, As2 ±0.04 μB.", "The easiest direction comes out as b. Spins along a cost 0.0062 meV per magnetic atom more, and along c, the hardest, 0.0787. The barrier between the first two is K = 0.0300 MJ/m³, to within about 0.0166 from the k-points and how they are summed. K is too near its error, so which direction is easier isn't settled.", "In meV per magnetic atom, the energy along a less that along b is made of −0.033 from spin–orbit coupling in second variation with smearing, −0.007 from removing the smearing and +0.046 from the dipolar fields between the atoms (without a sample's shape). Half the change in each element's spin–orbit energy is Ca +0.000, Fe −0.032, As +0.001. That splits what two elements cause together equally between them, and would add up to the first part if second order were exact.", "Orbital moments are means over a site's atoms, projected on orthogonalised (Löwdin) atomic orbitals, in second variation, and positive where parallel to the atom's spin.", "The dipolar part is summed over the spin density of the run without spin–orbit coupling. It leaves out each atom's field on itself, taking an atom to be all the points that lie nearest to it.", "In its projected form, r²SCAN sees the spin density only along the direction that is being tested, so a tilt of the spins away from that direction has no exchange field. Symmetry lets the spins cant when they lie along some of these directions. The projected form leaves out the energy of that canting, which can exceed the whole anisotropy, and reverse its sign.", "The finest k-mesh has 864 points. The directions' energies are summed on it by tetrahedra, which have no smearing but converge more slowly with the k-mesh. The density, the spin and orbital moments and the elements' shares have a Gaussian smearing of 0.1 eV. The PAW data and the cutoff, of 561 eV, are the defaults of the DFT code."]}, "run_times": {"this_property": ["r²SCAN single point (32 atoms, 108 k-points, spin-polarised): 89 s on 16 vCPUs (Intel Xeon).", "NumPy and SciPy, dipolar sum over the spin density: 18 s on 16 vCPUs (Intel Xeon).", "r²SCAN single point with force-theorem magnetic anisotropy, continued from the converged state (32 atoms, 108 k-points, 864-point k-mesh for the non-self-consistent bands, spin-polarised): 25 min on 16 vCPUs (Intel Xeon).", "Together these used 7.1 vCPU-hours."]}}